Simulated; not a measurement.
{"material": "amorphous SiO₂/largely crystalline HfO₂ with an oxide layer of 75% Ca and 25% Nb", "family": "dipole layers between amorphous silica and largely crystalline hafnia", "design": {"dopant": "Nb", "codopant": "Ca", "share": 75}, "added_cations_1e14_per_cm2": {"Ca": 5.44, "Nb": 1.81}, "method": "Learned potentials made this structure. NEP89 quenched the two films, and PET-MAD relaxed them, and then, with every mass set to 25 u, melted the middle of the stack at 5000 K, held it at 3200 K for 4.5 ps, cooled it to 1400 K in 9 ps and then to 100 K, and relaxed it. r²SCAN at 500 eV (PAW, Γ point, dipole correction) then relaxed it for up to 12 steps, towards 0.12 eV/Å. Atoms tagged 0 stayed where the potentials put them, and those tagged 2 moved as one body. The undoped stacks' and crystalline oxides' values were calculated beforehand in the DFT code, with the same PAW files. A threshold shift is the vacuum step of a blank, which is the same stack with a layer of HfO₂, less this stack's.", "check_against_measurements": "This method missed its check: for six elements, differences between mean shifts were 0.32 V off, where 0.25 was allowed and predicting no change gives 0.44. That supports a large change's direction, and not its size. The other quantities are unchecked. No measured shift was compared for Ca. No measured shift was compared for Nb.", "limits": "There is no silicon channel, gate metal or fixed charge, and the layer was put at the interface by hand. The potentials have no explicit long-range electrostatics. PET-MAD's energies favour large dipoles more than r²SCAN's do, so it probably exaggerates differences between layers. The slab's free faces can set its gap. The melt's height is fixed by an assumed volume for each oxide, which the added thickness mostly repeats.", "note": "This is one small glass. Its step scatters from glass to glass by 0.6 to 1.2 V, depending on the layer, so only the mean of many is a prediction. A state's shares are as the DFT code divides it among the atoms, and another division would give other shares.", "zero_of_the_shifts": "The blank only adds HfO₂ to HfO₂, which should shift nothing, yet its vacuum step lies 0.26 ± 0.05 V from that of the stack with no layer, for an unknown cause. So the zero of these shifts is unsure by about that much, and those from the blank were mostly more negative than the measured ones.", "threshold_shift_of_all_cells_V": {"mean": -0.777, "standard_error": 0.077, "cells": 128, "mean_from_the_stack_with_no_layer": -0.513}, "r2SCAN": {"vacuum_step_hafnia_less_silica_eV": -1.292, "slab_gap_eV": 3.593, "highest_filled_state_shares": {"O": 0.94, "Si": 0.04, "Hf": 0.0, "Ca": 0.02, "Nb": 0.0}, "lowest_empty_state_shares": {"O": 0.33, "Si": 0.02, "Hf": 0.02, "Ca": 0.01, "Nb": 0.62}, "threshold_shift_V": 0.324, "largest_force_left_eV_per_angstrom": 0.069, "dopants": {"Ca": {"effective_coordination_number": 4.64, "oxygen_bond_angstrom": 2.347, "share_of_its_oxygens_on_Si": 0.33, "share_of_its_oxygens_on_Hf": 0.54}, "Nb": {"effective_coordination_number": 4.25, "oxygen_bond_angstrom": 1.895, "share_of_its_oxygens_on_Si": 0.22, "share_of_its_oxygens_on_Hf": 0.44}}, "Si_O_Si_bridges": 42, "oxygens_on_one_Si": 12, "O_O_bonds": 0}, "structure_from_the_learned_potentials": {"cell_angstrom": [10.5, 10.5, 29.0], "elements": "O O O Si O O Si O O Si Si Si O O Si Si O Si O Si O Si Si Si O O Si O Si O O O Si Si O O Si O O Si O O Si O O O O O O O O O O Si O Si Si O O Si O O O O O O O O Si O O O O Hf Hf O O O O O O O O Hf Hf O O Hf O O O Hf O O O O Hf Hf O O O O Hf O Hf O O O Hf O Hf Hf O O O O O Hf Hf Hf O O O Hf Hf O O Hf O Hf O O O Hf O Hf O O O O Hf O Hf O O O O O Ca O Ca Nb Ca Ca O O Ca O O Nb O Ca O", "tags": "0110111100111100010000100000110111010111101111010000110011100111100010102121122122212112121111111122221112222122121112211221221112222211211222111111111111111111111", "positions_angstrom": [[9.99, 1.163, 5.361], [6.785, 1.034, 11.037], [4.817, 8.692, 13.265], [6.334, 0.602, 7.151], [10.171, 8.185, 9.308], [4.358, 6.117, 13.326], [5.102, 4.749, 13.898], [0.356, 9.401, 11.346], [8.33, 4.993, 7.854], [7.31, 4.896, 9.118], [0.035, 1.688, 9.242], [4.231, 8.625, 9.802], [8.216, 9.453, 10.668], [0.419, 2.749, 10.387], [10.016, 8.405, 7.742], [2.273, 7.023, 6.971], [2.165, 5.665, 6.073], [7.788, 6.416, 11.584], [5.89, 4.426, 8.437], [10.462, 2.546, 6.15], [2.137, 4.033, 8.142], [7.879, 7.685, 5.928], [3.972, 3.537, 11.347], [8.198, 4.75, 6.237], [9.816, 9.944, 7.241], [5.176, 10.099, 6.599], [4.969, 8.501, 6.821], [7.59, 0.715, 6.132], [8.351, 1.854, 15.235], [7.29, 6.259, 10.034], [8.616, 7.689, 7.365], [4.411, 2.147, 10.642], [1.015, 3.87, 11.398], [9.599, 8.579, 10.753], [2.608, 6.528, 8.496], [7.783, 3.687, 10.002], [9.007, 10.452, 5.916], [2.475, 3.372, 12.007], [3.779, 4.67, 10.19], [7.735, 0.318, 9.907], [2.6, 10.477, 11.701], [3.49, 7.952, 6.376], [5.012, 7.334, 12.442], [9.172, 7.326, 11.661], [9.073, 1.17, 9.713], [4.927, 0.646, 12.832], [8.546, 9.016, 5.164], [0.03, 3.903, 12.655], [6.987, 0.029, 8.516], [0.841, 7.789, 7.02], [8.214, 6.169, 5.394], [1.482, 3.083, 5.789], [4.385, 7.466, 10.944], [5.12, 0.833, 11.257], [6.249, 7.796, 6.083], [5.566, 3.624, 7.038], [2.475, 5.129, 9.316], [6.638, 7.343, 12.314], [1.129, 0.499, 9.402], [2.477, 4.132, 6.558], [10.492, 2.224, 7.733], [8.082, 5.158, 12.477], [4.919, 9.996, 10.346], [2.629, 8.935, 9.648], [1.272, 2.114, 16.127], [5.664, 2.043, 7.351], [4.088, 3.887, 6.41], [4.992, 8.235, 8.41], [1.668, 9.94, 10.5], [6.736, 4.058, 5.99], [1.283, 5.169, 10.439], [9.41, 3.754, 5.807], [3.61, 0.487, 21.822], [8.424, 9.199, 16.591], [2.198, 5.744, 22.307], [5.122, 0.99, 19.531], [2.252, 4.084, 17.906], [8.818, 2.245, 23.787], [8.82, 9.241, 23.788], [9.409, 9.275, 18.406], [1.082, 0.494, 22.022], [6.334, 3.995, 22.022], [0.76, 9.245, 23.834], [6.801, 6.467, 16.241], [10.114, 0.493, 23.414], [2.275, 5.662, 20.215], [4.478, 9.026, 18.792], [2.198, 9.244, 22.307], [4.324, 3.885, 15.053], [8.819, 5.745, 23.789], [2.403, 7.332, 18.082], [6.578, 4.366, 19.234], [7.364, 2.534, 19.959], [9.379, 3.146, 15.347], [7.766, 5.771, 20.116], [3.552, 9.384, 15.57], [3.654, 7.324, 19.599], [5.081, 2.686, 16.466], [8.862, 7.488, 21.83], [3.568, 9.241, 23.78], [8.862, 0.489, 21.831], [0.76, 2.245, 23.835], [2.129, 0.258, 16.307], [7.397, 9.278, 20.266], [0.908, 8.68, 18.481], [6.334, 0.496, 22.022], [3.609, 3.991, 21.824], [1.081, 3.994, 22.019], [4.862, 7.494, 23.409], [10.312, 7.085, 19.282], [7.45, 9.245, 22.315], [2.196, 2.245, 22.307], [4.973, 7.269, 16.496], [6.008, 2.244, 23.835], [4.926, 3.355, 18.358], [8.567, 7.306, 15.62], [1.839, 0.135, 18.327], [4.861, 0.493, 23.407], [10.114, 3.993, 23.413], [3.321, 0.322, 19.688], [2.574, 2.228, 20.157], [1.083, 7.493, 22.021], [6.335, 7.495, 22.024], [3.338, 4.031, 19.56], [4.862, 3.993, 23.408], [6.008, 5.743, 23.836], [9.012, 0.494, 15.891], [5.182, 9.269, 16.816], [4.867, 5.589, 19.617], [7.448, 2.245, 22.314], [3.567, 2.242, 23.778], [3.569, 5.745, 23.779], [0.762, 5.743, 23.834], [10.114, 7.493, 23.413], [2.292, 9.021, 20.208], [8.44, 7.698, 19.529], [3.611, 7.489, 21.822], [6.882, 10.384, 17.653], [0.961, 9.033, 16.496], [8.859, 3.992, 21.831], [7.449, 5.744, 22.316], [6.008, 9.246, 23.835], [6.96, 0.58, 19.477], [0.827, 5.271, 15.686], [6.851, 2.168, 15.836], [7.327, 7.708, 17.868], [1.964, 0.485, 14.275], [4.101, 0.999, 16.757], [2.488, 7.2, 15.739], [2.16, 8.225, 13.53], [0.437, 2.054, 13.942], [3.102, 9.706, 13.428], [8.174, 3.023, 11.915], [6.842, 9.97, 13.339], [8.303, 1.457, 13.643], [6.681, 9.179, 15.456], [9.445, 5.364, 14.279], [5.115, 3.86, 12.492], [6.46, 5.246, 14.624], [0.703, 3.814, 16.834], [6.976, 4.857, 17.416], [10.277, 4.938, 20.03], [9.957, 3.93, 18.14]]}, "structure_after_r2SCAN": {"cell_angstrom": [10.5, 10.5, 29.0], "elements": "O O O Si O O Si O O Si Si Si O O Si Si O Si O Si O Si Si Si O O Si O Si O O O Si Si O O Si O O Si O O Si O O O O O O O O O O Si O Si Si O O Si O O O O O O O O Si O O O O Hf Hf O O O O O O O O Hf Hf O O Hf O O O Hf O O O O Hf Hf O O O O Hf O Hf O O O Hf O Hf Hf O O O O O Hf Hf Hf O O O Hf Hf O O Hf O Hf O O O Hf O Hf O O O O Hf O Hf O O O O O Ca O Ca Nb Ca Ca O O Ca O O Nb O Ca O", "tags": "0110111100111100010000100000110111010111101111010000110011100111100010102121122122212112121111111122221112222122121112211221221112222211211222111111111111111111111", "positions_angstrom": [[9.99, 1.163, 5.361], [6.784, 1.051, 11.027], [4.852, 8.825, 13.237], [6.334, 0.602, 7.151], [10.162, 8.184, 9.306], [4.312, 6.254, 13.285], [5.076, 4.914, 13.87], [0.372, 9.409, 11.331], [8.33, 4.993, 7.854], [7.31, 4.896, 9.118], [0.03, 1.713, 9.245], [4.219, 8.687, 9.772], [8.234, 9.483, 10.671], [0.406, 2.773, 10.397], [10.016, 8.405, 7.742], [2.273, 7.023, 6.971], [2.165, 5.665, 6.073], [7.759, 6.464, 11.563], [5.89, 4.426, 8.437], [10.462, 2.546, 6.15], [2.137, 4.033, 8.142], [7.879, 7.685, 5.928], [3.974, 3.618, 11.34], [8.198, 4.75, 6.237], [9.816, 9.944, 7.241], [5.176, 10.099, 6.599], [4.969, 8.501, 6.821], [7.59, 0.715, 6.132], [8.375, 2.09, 15.215], [7.29, 6.268, 10.014], [8.616, 7.689, 7.365], [4.438, 2.248, 10.61], [1.011, 3.926, 11.367], [9.606, 8.594, 10.751], [2.608, 6.528, 8.496], [7.781, 3.679, 9.984], [9.007, 10.452, 5.916], [2.47, 3.428, 11.98], [3.78, 4.741, 10.182], [7.74, 0.337, 9.9], [2.598, 10.569, 11.648], [3.49, 7.952, 6.376], [5.003, 7.461, 12.42], [9.17, 7.342, 11.657], [9.068, 1.197, 9.707], [4.9, 0.757, 12.783], [8.546, 9.016, 5.164], [0.022, 4.032, 12.61], [6.987, 0.029, 8.516], [0.841, 7.789, 7.02], [8.214, 6.169, 5.394], [1.482, 3.083, 5.789], [4.369, 7.561, 10.931], [5.109, 0.909, 11.202], [6.249, 7.796, 6.083], [5.566, 3.624, 7.038], [2.472, 5.142, 9.302], [6.624, 7.414, 12.27], [1.116, 0.525, 9.388], [2.477, 4.132, 6.558], [10.492, 2.224, 7.733], [8.022, 5.213, 12.476], [4.883, 10.084, 10.286], [2.617, 8.973, 9.608], [1.334, 2.386, 16.039], [5.664, 2.043, 7.351], [4.088, 3.887, 6.41], [4.992, 8.235, 8.41], [1.67, 9.974, 10.48], [6.736, 4.058, 5.99], [1.263, 5.208, 10.398], [9.41, 3.754, 5.807], [3.656, 0.822, 21.72], [8.486, 9.455, 16.531], [2.243, 6.078, 22.205], [5.182, 1.268, 19.426], [2.226, 4.388, 17.835], [8.864, 2.58, 23.684], [8.866, 9.576, 23.686], [9.452, 9.58, 18.353], [1.128, 0.829, 21.92], [6.379, 4.33, 21.92], [0.806, 9.579, 23.732], [6.828, 6.755, 16.155], [10.16, 0.828, 23.312], [2.313, 5.997, 20.121], [4.512, 9.33, 18.714], [2.244, 9.578, 22.205], [4.295, 4.052, 15.022], [8.865, 6.08, 23.687], [2.432, 7.647, 17.996], [6.601, 4.687, 19.158], [7.388, 2.857, 19.872], [9.406, 3.381, 15.277], [7.793, 6.09, 20.028], [3.583, 9.64, 15.504], [3.686, 7.635, 19.511], [5.12, 2.93, 16.442], [8.907, 7.823, 21.727], [3.614, 9.576, 23.678], [8.908, 0.824, 21.729], [0.805, 2.579, 23.733], [2.156, 0.522, 16.224], [7.438, 9.586, 20.171], [0.945, 8.987, 18.408], [6.38, 0.831, 21.919], [3.654, 4.326, 21.722], [1.126, 4.328, 21.917], [4.907, 7.828, 23.307], [10.348, 7.376, 19.195], [7.496, 9.579, 22.212], [2.242, 2.579, 22.204], [5.013, 7.559, 16.466], [6.053, 2.579, 23.733], [4.944, 3.659, 18.298], [8.597, 7.557, 15.504], [1.872, 0.434, 18.233], [4.907, 0.827, 23.305], [10.16, 4.328, 23.311], [3.361, 0.65, 19.585], [2.616, 2.552, 20.058], [1.129, 7.828, 21.919], [6.38, 7.83, 21.922], [3.354, 4.358, 19.456], [4.907, 4.328, 23.306], [6.054, 6.078, 23.734], [9.086, 0.772, 15.887], [5.226, 9.559, 16.76], [4.894, 5.916, 19.516], [7.494, 2.58, 22.212], [3.612, 2.576, 23.675], [3.614, 6.08, 23.676], [0.807, 6.077, 23.731], [10.159, 7.828, 23.311], [2.329, 9.346, 20.113], [8.485, 8.0, 19.455], [3.656, 7.824, 21.72], [6.932, 10.656, 17.586], [0.962, 9.311, 16.42], [8.904, 4.327, 21.729], [7.495, 6.079, 22.214], [6.054, 9.581, 23.733], [7.029, 0.89, 19.391], [0.821, 5.538, 15.608], [6.894, 2.439, 15.829], [7.398, 7.992, 17.776], [1.941, 0.646, 14.198], [4.14, 1.247, 16.709], [2.492, 7.444, 15.695], [2.204, 8.379, 13.486], [0.437, 2.214, 13.914], [3.132, 9.87, 13.401], [8.212, 3.109, 11.912], [6.86, 10.144, 13.291], [8.272, 1.624, 13.648], [6.728, 9.43, 15.404], [9.474, 5.599, 14.186], [5.094, 3.985, 12.488], [6.404, 5.47, 14.605], [0.696, 4.074, 16.736], [7.017, 5.163, 17.352], [10.322, 5.222, 19.904], [9.943, 4.188, 18.031]]}, "run_times": ["melt and quench of 2 cells with the learned potential PET-MAD, 64 runs (163 atoms): 3,437 to 7,328 s each on 4 vCPUs (AMD EPYC).", "r²SCAN relaxation, 128 runs (163 atoms): 124 to 927 s each on 16 vCPUs (AMD EPYC, Intel Xeon).", "HSE06 single point, 4 runs (163 atoms): 582 to 1,084 s each on 16 vCPUs (AMD EPYC, Intel Xeon)."]}